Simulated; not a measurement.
{"formula": "SrCu6Sb2", "space_group": "P4/mmm", "property": "optical response and colour of a metal", "method": {"name": "r²SCAN", "program": "dft", "known_error": "In our tests on 21 metals, its reflectance near 633 nm missed the measured one by 4 percentage points in the median, but by 19 to 28 in copper, TiN and AuAl₂, and in an earlier test by 38 in VN."}, "notes": ["The spectrum is that of independent particles, without local fields or spin–orbit coupling. The free electrons' damping isn't calculated, but taken as 0.1 eV. The transitions between bands are smeared by 0.1 eV, and their lifetimes, which would smooth peaks and dips, are left out.", "A reflectance is a flat surface's at normal incidence, and the colour is that of its mirror reflection in daylight. They and ε are means over polarisations. The film is free-standing and has that mean ε, and the sunlight is AM1.5G. The sphere is far smaller than the wavelength, and a value for a range is a mean over photon energy. The dip is the lowest clear local minimum from 390 to 750 nm, and its place is only rough.", "r²SCAN puts the filled d bands of Cu too high, so any transitions from them begin too low, in a true metal by some tenths of an eV.", "The lowest plasmon is taken as the first energy at which ε₁ rises through zero with an ε₂ under 2, or under 5 if that zero is sharp. The strongest peak of energy loss can lie far higher. Over 8 eV ε₁ often grazes zero, so the plasmon can be many eV wide, and another zero could have counted. Its energy hasn't been tested against measurement."], "structure": {"cell": {"a": 4.274, "c": 8.957}, "sites": [["Sr", "1a", 0, 0, 0], ["Cu", "1b", 0, 0, 0.5], ["Cu", "1d", 0.5, 0.5, 0.5], ["Cu", "4i", 0, 0.5, 0.3552], ["Sb", "2h", 0.5, 0.5, 0.1906]], "relaxed_in": "r²SCAN", "starting_structure": "a calculated one from the Alexandria database"}, "values": {"unscreened_plasma_energy_of_free_electrons_eV": 4.9, "least_unscreened_plasma_energy_over_polarisations_eV": 4.08, "polarisation_of_plasmon_and_onset": "across c", "lowest_plasmon_eV": 13.18, "interband_onset_eV": null, "reflectance_percent": {"450 nm": 41, "550 nm": 52, "633 nm": 52, "650 nm": 52}, "permittivity_at_633_nm": {"ε1": -3.5, "ε2": 12}, "dip_in_reflectance": {"wavelength_nm": 420, "reflectance_percent": 38}, "interband_ε2": {"0.5 eV": 27, "0.75 eV": 33, "1 eV": 30, "1.25 eV": 17, "1.5 eV": 18, "2 eV": 11, "3 eV": 9.3, "5 eV": 6.3}, "plasmonic_quality_−ε1/ε2_at_633_nm": 0.31, "colour_CIELAB": {"L*": 76, "a*": 0, "b*": 10, "C*": 10}, "sunlight_absorbed_by_an_opaque_piece_percent": 42, "daylight_through_a_10_nm_film_percent": 39, "width_of_hyperbolic_range_eV": 0.0, "absorption_of_a_small_sphere_in_water_um2_per_um3": {"400 to 700 nm": 22, "700 to 1350 nm": 9.0}, "mean_interband_ε2_from_800_to_2500_nm": 25}, "ground_state": {"method": "r²SCAN", "program": "dft", "energy_above_hull_meV_per_atom": 75, "magnetic_order": "none"}, "notes_on_the_results": {"notes": ["The free electrons' plasma energy is 4.90 eV (5.3 across c and 4.1 along c). The plasmon is given for light polarised across c, where the crystal conducts best. That polarisation's ε₁ first rises through zero at 1.65 eV, but with an ε₂ of 8.5 that is too damped to count as a plasmon. The lowest zero that is sharp, or has little loss, is the plasmon at 13.18 eV.", "For light polarised across c, the ε₂ of the transitions between bands is already over 1 at 0.3 eV, the lowest energy that is looked at, so no onset is given. A clear window, in which it stays under 1 just above the plasmon, is looked for only where the plasmon lies under 5 eV.", "At 633 nm, by axis, ε is 3.3 + 11i across c and −17 + 12i along c. Depending on the polarisation, it reflects 40% across c and 77% along c, a contrast of 38 points by the unrounded values.", "Between 0.5 and 5 eV, a small sphere of it in water absorbs with its most prominent peak at 1.50 eV, where its cross-section for each volume is 15 μm² per μm³ and ε is −2.9 + 8.0i for the polarisation that absorbs most. By 5 eV that cross-section has risen further, to 74. The sphere's plasmon needs ε₁ near −3.5 and a small ε₂.", "From 1.65 eV to 3.00 eV, ε₁ is negative for one polarisation and positive for another, and that is the widest of several such stretches. But to count as hyperbolic it has to be larger in size than ε₂ in both, and no such range is 0.05 eV wide. Within that stretch it comes nearest at 1.88 eV, where ε is 3.1 + 10i across c and −19 + 16i along c."]}, "run_times": {"this_property": ["r²SCAN single point with independent-particle optics (9 atoms, 384 k-points, 192-point k-mesh for the optics, 134 bands, k·p interpolation between the k-points): 79 s on 4 vCPUs (Intel Xeon)."]}}